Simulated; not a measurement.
{"formula": "Nb12ZnSn3", "space_group": "Pmmm", "property": "optical response and colour of a metal", "method": {"name": "r²SCAN", "program": "dft", "known_error": "In our tests on 21 metals, its reflectance near 633 nm missed the measured one by 4 percentage points in the median, but by 19 to 28 in copper, TiN and AuAl₂, and in an earlier test by 38 in VN."}, "notes": ["The spectrum is that of independent particles, without local fields or spin–orbit coupling. The free electrons' damping isn't calculated, but taken as 0.1 eV. The transitions between bands are smeared by 0.1 eV, and their lifetimes, which would smooth peaks and dips, are left out.", "A reflectance is a flat surface's at normal incidence, and the colour is that of its mirror reflection in daylight. They and ε are means over polarisations. The film is free-standing and has that mean ε, and the sunlight is AM1.5G. The sphere is far smaller than the wavelength, and a value for a range is a mean over photon energy.", "The lowest plasmon is taken as the first energy at which ε₁ rises through zero with an ε₂ under 2, or under 5 if that zero is sharp. The strongest peak of energy loss can lie far higher. Over 8 eV ε₁ often grazes zero, so the plasmon can be many eV wide, and another zero could have counted. Its energy hasn't been tested against measurement."], "structure": {"cell": {"a": 5.272, "b": 5.259, "c": 10.544}, "sites": [["Nb", "2i", 0.2589, 0, 0], ["Nb", "2j", 0.2441, 0, 0.5], ["Nb", "2r", 0, 0.5, 0.1194], ["Nb", "2r", 0, 0.5, 0.3721], ["Nb", "4v", 0.5, 0.2518, 0.2432], ["Zn", "1f", 0.5, 0.5, 0], ["Sn", "1h", 0.5, 0.5, 0.5], ["Sn", "2q", 0, 0, 0.2498]], "relaxed_in": "r²SCAN", "starting_structure": "a calculated one from the Alexandria database"}, "values": {"unscreened_plasma_energy_of_free_electrons_eV": 3.01, "least_unscreened_plasma_energy_over_polarisations_eV": 2.95, "polarisation_of_plasmon_and_onset": "none, as they are those of the mean ε", "lowest_plasmon_eV": 18.85, "interband_onset_eV": null, "reflectance_percent": {"450 nm": 55, "550 nm": 56, "633 nm": 60, "650 nm": 60}, "permittivity_at_633_nm": {"ε1": -1.7, "ε2": 27}, "interband_ε2": {"0.5 eV": 103, "0.75 eV": 62, "1 eV": 32, "1.25 eV": 35, "1.5 eV": 33, "2 eV": 27, "3 eV": 20, "5 eV": 9.9}, "plasmonic_quality_−ε1/ε2_at_633_nm": 0.06, "colour_CIELAB": {"L*": 80, "a*": 3, "b*": 2, "C*": 3}, "sunlight_absorbed_by_an_opaque_piece_percent": 38, "daylight_through_a_10_nm_film_percent": 19, "width_of_hyperbolic_range_eV": 0.0, "absorption_of_a_small_sphere_in_water_um2_per_um3": {"400 to 700 nm": 12, "700 to 1350 nm": 4.3}, "mean_interband_ε2_from_800_to_2500_nm": 48}, "ground_state": {"method": "r²SCAN", "program": "dft", "energy_above_hull_meV_per_atom": 35, "magnetic_order": "none"}, "notes_on_the_results": {"notes": ["The free electrons' plasma energy is 3.01 eV (3.0 along a, 3.1 along b and 2.9 along c). The mean ε₁ first rises through zero at 1.15 eV, but with an ε₂ of 34 that is too damped to count as a plasmon. The lowest zero that is sharp, or has little loss, is the plasmon at 18.85 eV.", "The mean ε₂ of the transitions between bands is already over 1 at 0.3 eV, the lowest energy that is looked at, so no onset is given. A clear window, in which it stays under 1 just above the plasmon, is looked for only where the plasmon lies under 5 eV.", "The absorption of a small sphere of it in water has no strong, clear peak between 0.5 and 5 eV, but rises to 54 μm² per μm³ by 5 eV. The sphere's plasmon needs ε₁ near −3.5 and a small ε₂.", "From 1.11 eV to 1.89 eV, ε₁ is negative for one polarisation and positive for another, and that is the widest of several such stretches. But to count as hyperbolic it has to be larger in size than ε₂ in both, and no such range is 0.05 eV wide. Within that stretch it comes nearest at 1.17 eV, where ε is −2.4 + 35i along a, 1.5 + 35i along b and 2.3 + 34i along c."]}, "run_times": {"this_property": ["r²SCAN single point with independent-particle optics (16 atoms, 196 k-points, 98-point k-mesh for the optics, 254 bands, k·p interpolation between the k-points): 3.2 min on 4 vCPUs (AMD EPYC)."]}}